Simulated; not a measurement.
{"formula": "Ag2Sc2USe6", "space_group": "C2/m", "property": "magnetic ordering temperature, exchange couplings and magnons", "method": {"name": "r²SCAN+rVV10 fit to collinear orders' energies, with a classical Monte Carlo", "program": "The DFT code and UppASD 6.0.2", "known_error": "Our tests had too few crystals with such spins to give its error."}, "notes": ["These values belong to the calculated collinear order, which may well not be the real one, and another order would have others.", "The couplings are from the energies of collinear orders, with the relaxed crystal held. 10 runs were made, in cells of up to 22 atoms. The k-meshes have 40 to 48 points.", "The Curie–Weiss temperature is much rougher than an ordering temperature, and can have the wrong sign where couplings compete.", "With the same couplings, quantum spins S would have mean-field and Curie–Weiss temperatures (S + 1)/S times as large as these classical ones.", "The remaining notes are on the crystal's structure and ground state.", "A partly filled 5f shell has several states in r²SCAN, and a calculation can end in one that is up to 0.1 eV per atom above the lowest, with another gap and another ranking of the magnetic orders.", "The ground state's moments on uranium are the spins alone, without the orbital moments that spin–orbit coupling brings. The real moments on uranium, and their order, may be quite different, or they may vanish.", "r²SCAN puts the filled 5f levels of uranium too high and the empty ones too low, so the real gap may be much wider than r²SCAN's.", "r²SCAN+rVV10 can choose the wrong magnetic order, or give one to a crystal that really has none."], "caution": "Some of these results are doubtful; see the notes after them.", "values": {"neel_temperature_K": null}, "structure": {"cell": {"a": 6.892, "b": 11.983, "c": 6.661, "beta": 102.22}, "sites": [["Ag", "4g", 0, 0.1221, 0], ["Sc", "4h", 0, 0.3335, 0.5], ["U", "2c", 0, 0, 0.5], ["Se", "4i", 0.302, 0, 0.2665], ["Se", "8j", 0.222, 0.1744, 0.7324]], "relaxed_in": "r²SCAN+rVV10", "starting_structure": "a calculated one from the Alexandria database"}, "ground_state": {"method": "r²SCAN+rVV10", "program": "dft", "energy_above_hull_meV_per_atom": 33, "magnetic_order": "antiferromagnetic"}, "notes_on_the_results": {"notes": ["Those differ slightly, which adds to the error of any difference between the runs, and can by itself fail a check.", "Because of the f moments of U, none of the figures below is given as a value.", "They are fitted to E = −Σ J e·e over pairs of unit vectors, so a positive J favours parallel spins. There are 5 couplings, out to 9.1 Å, which take in those of longer bonds. They have as many terms as there are energies, so nothing tests the fit. The spins are U 2.0 μB, by the orders' net moments. Spin–orbit coupling is left out, and the functional describes the f moments of U badly, so what follows may be far from the truth. One of the orders lies 1.8 meV per spin below the calculated order.", "The chief couplings in meV, each with the first atom's number of such neighbours and how their spins lie: U–U −0.13 (2 at 6.66 Å, opposed), +0.57 (2 at 6.89 Å, opposed), −0.03 (4 at 6.91 Å, half opposed), −0.23 (2 at 8.51 Å, parallel), −0.12 (4 at 9.08 Å, half opposed).", "All of one atom's couplings add up to: U −1.33 meV. In such a sum each counts as positive where it favours this order. In the model, parallel spins lie 0.56 meV per spin below this order, with the structure held.", "Cooled in UppASD, the model ends in another collinear order, 1.8 meV per spin below this order. In that state the U–U pairs at 6.89 Å that are opposed in this order have a mean cosine of +1.00, and the U–U pairs at 8.51 Å that are parallel in this order have a mean cosine of −1.00.", "In a classical Monte Carlo (UppASD) the cooled state orders at 6.1 K, against 8.6 K in mean field. That state isn't the collinear order that was calculated. The Curie–Weiss temperature is −0.80 K for these classical spins."]}, "run_times": {"this_property": ["r²SCAN+rVV10 single point, 7 runs (22 atoms, spin-polarised): from 56 s (40 k-points) to 2.1 min (48 k-points) on 16 vCPUs (Intel Xeon), summing to 8.7 min.", "r²SCAN+rVV10 single point, 3 runs (22 atoms, 40 k-points, spin-polarised): 2.9 to 5.6 min each on 16 vCPUs (Intel Xeon), summing to 11 min.", "UppASD, classical Heisenberg Monte Carlo temperature scan with the model's ground state (2 spins and 14 couplings per cell, supercells of some thousands of spins): 20 s on 16 vCPUs (Intel Xeon).", "Together these used 5.4 vCPU-hours."]}}